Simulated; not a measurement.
{"material": "amorphous Hf₆₇Mg₃₃ oxynitride with 13% N", "nominal_atomic_percent": {"Hf": 26.09, "Mg": 12.85, "N": 7.94, "O": 53.12}, "how_its_cells_were_made": "The learned potential PET-MAD-S 1.6 cooled 6 melts of about 101 atoms (starting temperature 4400 to 4500 K) at 97 to 99 K/ps, with its pressure corrected to DFT's, to 45% of their starting temperature, and then to 300 K in a few ps. VASP, in r²SCAN+rVV10 without spin, then relaxed each glass's atoms and volume at 0 K. Springs kept the hot anions from pairing. So fast a quench leaves more disorder than a real glass has, and the composition may really crystallise or unmix.", "cell": "Number 3 of 6. One cell's values scatter about the glass's.", "atoms_in_the_cell": {"Hf": 26, "Mg": 13, "N": 8, "O": 53}, "structure": {"method": "A learned potential's quench, last relaxed in r²SCAN+rVV10 by our DFT code.", "cubic_cell_side_angstrom": 10.613, "positions_angstrom": {"Hf": [[9.42, 4.23, 2.52], [4.03, 2.55, 1.08], [8.19, 6.71, 5.09], [6.46, 2.78, 9.02], [6.82, 5.49, 7.65], [10.52, 8.83, 5.62], [7.39, 10.19, 5.4], [1.05, 0.98, 0.4], [1.44, 8.94, 8.64], [4.1, 0.49, 9.2], [9.11, 9.63, 0.26], [7.58, 3.21, 5.39], [3.51, 9.15, 1.01], [9.99, 1.13, 3.32], [6.27, 4.91, 2.23], [2.24, 3.39, 4.33], [4.04, 5.77, 9.86], [5.13, 8.46, 4.11], [4.4, 8.3, 7.31], [1.91, 0.7, 6.33], [10.02, 3.94, 7.32], [2.24, 3.19, 8.59], [0.44, 7.22, 0.89], [6.49, 0.48, 1.58], [6.52, 7.78, 10.06], [4.53, 5.49, 4.85]], "Mg": [[9.72, 0.96, 7.83], [7.75, 7.66, 2.29], [5.03, 1.56, 3.89], [6.96, 10.47, 8.59], [3.31, 6.22, 2.1], [2.42, 0.18, 3.59], [8.82, 2.17, 0.23], [4.79, 2.1, 6.49], [8.26, 5.15, 10.38], [9.25, 7.84, 8.23], [0.97, 5.86, 4.62], [1.64, 5.99, 7.72], [0.9, 4.24, 0.3]], "N": [[2.14, 2.63, 10.53], [5.21, 6.61, 3.14], [10.56, 8.26, 9.89], [8.5, 5.05, 6.34], [2.77, 5.29, 3.8], [10.02, 0.65, 9.94], [2.33, 10.11, 10.16], [4.54, 0.44, 0.72]], "O": [[5.77, 2.37, 2.17], [9.03, 2.41, 6.5], [3.84, 3.63, 5.56], [5.69, 1.17, 8.0], [8.49, 3.54, 9.07], [6.45, 1.54, 5.32], [3.06, 2.24, 2.85], [5.3, 9.39, 9.04], [2.08, 7.92, 1.74], [0.89, 0.23, 2.26], [3.2, 1.69, 7.68], [0.49, 7.57, 7.2], [6.24, 6.41, 5.98], [3.27, 4.86, 8.26], [3.77, 9.45, 2.99], [3.55, 1.01, 5.14], [8.0, 9.01, 9.31], [10.05, 5.43, 0.9], [3.09, 9.85, 7.51], [10.19, 7.18, 4.53], [1.57, 9.7, 5.02], [9.56, 8.26, 1.74], [2.23, 5.75, 0.32], [7.05, 6.42, 0.86], [6.11, 10.46, 3.47], [0.39, 10.15, 7.29], [0.4, 4.27, 3.62], [0.93, 1.68, 4.67], [8.59, 8.28, 6.35], [6.11, 4.21, 4.15], [5.99, 4.73, 9.47], [5.65, 9.3, 6.03], [7.24, 8.3, 4.09], [2.84, 7.42, 8.56], [9.33, 10.32, 4.57], [0.61, 4.55, 8.9], [8.62, 0.54, 1.8], [8.0, 6.51, 8.95], [4.52, 4.64, 1.09], [7.15, 1.23, 10.23], [6.27, 3.57, 7.09], [1.01, 4.73, 6.26], [8.71, 2.7, 3.73], [10.37, 2.67, 1.45], [4.53, 7.52, 0.32], [0.76, 2.21, 7.52], [8.15, 5.75, 3.21], [7.8, 3.83, 1.21], [6.98, 9.13, 1.01], [5.39, 6.89, 8.47], [4.55, 2.59, 9.7], [3.87, 7.41, 5.56], [8.11, 0.1, 7.13]]}}, "density": {"method": "The volume that VASP's r²SCAN+rVV10 gave after the learned potential's quench.", "known_error": "It was 4% from the measured density (root mean square) in 45 oxide glasses and dense films.", "g_per_cm3": 8.22}, "thermal_conductivity": {"method": "Calculated by the harmonic theory of Allen and Feldman, in r²SCAN+rVV10 without spin, by our plane-wave PAW DFT code. That relaxed the cell's atoms again at its volume, to 0.003 eV/Å, and found its force constants by perturbation theory, at 500 eV and Γ. They were interpolated to 4×4×4 wavevectors, with the long-ranged forces of the Born charges. A mode's diffusivity sums its couplings to the others by the heat flux, and we gave that sum's delta function a Gaussian's standard deviation of 1.2 meV, which is four spacings of the lower half of the modes. The modes have Bose–Einstein statistics, and the structure is frozen at every temperature. Anharmonicity, the long free paths of sound waves, any electrons' heat and a film's interfaces are left out.", "known_error": "It usually reads low, and it failed its check on films. For about 55 bulk oxide glasses at room temperature, it gave a median 0.8 of the measured value, and 0.65 to 1.1 for eight in ten. About a quarter of those were measured as diffusivities, which we multiplied by our own heat capacities. For 19 oxide and nitride films the median was 0.8 too, but that range was 0.5 to 1.6, and it predicted the changes between one laboratory's films no better than assuming none. In–Zn and In–Ga–Zn oxides read 0.45 to 0.75, and no oxide of Hf or Zr could be checked. Other temperatures are nearly unchecked, and the cold values can be much lower still, as Si₃N₄'s was at 100 K.", "at_300_k_w_per_m_k": 0.832, "along_x_y_and_z_at_300_k_w_per_m_k": [0.841, 0.859, 0.794], "by_temperature_w_per_m_k": {"100 K": 0.382, "150 K": 0.546, "200 K": 0.673, "250 K": 0.766, "300 K": 0.832, "400 K": 0.913, "500 K": 0.957, "600 K": 0.983}}, "dielectric_response": {"method": "Perturbation theory in r²SCAN+rVV10 by our DFT code, on a shifted 2×2×2 mesh, with the ions' part from the harmonic modes at Γ. One soft mode can dominate that part in a cell.", "known_error": "These weren't themselves checked against measurements. In 356 oxide cells both constants were a median 2% above those of a method in VASP, whose static constant erred by about 25% against measured oxides. That one was 1.6 to 1.8 times too high for five of nine films with much La or Zr, and only 0.4 to 0.6 of the four highest measured constants, those of Nb₂O₅, SrTa₂O₆, LaLuO₃ and a bismuth borate.", "electronic_dielectric_constant": 4.39, "static_dielectric_constant": 18.6, "mean_born_charges_e": {"Hf": 4.82, "Mg": 2.12, "N": -2.94, "O": -2.44}}, "run_times": ["r²SCAN+rVV10 relaxation, perturbation theory with a field and Allen–Feldman sums in our DFT code (100 atoms): 752 s on 16 vCPUs (AMD EPYC)."]}